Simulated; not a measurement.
{"formula": "Ti2VIn", "space_group": "P4/mmm", "property": "electric field gradients and quadrupole couplings", "method": {"name": "r²SCAN", "program": "dft", "known_error": "In our tests on 74 crystals, none a known magnet or with a U, 83 quadrupole couplings lay typically 10% from the measured ones, but small ones can be far off, and in four salts with nearly degenerate d orbitals Fe's Mössbauer splittings were mostly 1.6 to 3 times too large."}, "notes": ["The gradients are for atoms at rest. Vzz is the tensor's principal value of largest size. A coupling is the size of eQVzz/h, for the isotope's tabulated quadrupole moment Q (Stone, IAEA, INDC(NDS)-0833, 2021).", "Spin–orbit coupling is left out, which can move the gradients at and beside In. In our tests it moved some heavy elements' by next to nothing, and Bi's in Bi₂Se₃ by over half.", "The gradients are those of the magnetic state, whose order, uneven filling of the orbitals or slight distortion can give a site a gradient or an asymmetry that the structure's symmetry forbids. Where it makes a site's atoms differ, the largest is given. An NQR line leaves out the hyperfine field of that order, which would split it.", "The remaining notes are on the crystal's structure and ground state.", "r²SCAN can give a metal moments that are too large, or that the real one lacks, and can choose the wrong order."], "caution": "Some of these results are doubtful; see the notes after them.", "values": {"sites": {"Ti": {"Vzz_1e21_V_per_m2": -0.92, "asymmetry": 0.0, "isotope": "49Ti", "quadrupole_coupling_size_MHz": 5.52, "highest_NQR_line_MHz": 1.18}, "V": {"Vzz_1e21_V_per_m2": 4.8, "asymmetry": 0.0, "isotope": "51V", "quadrupole_coupling_size_MHz": 6.03, "highest_NQR_line_MHz": 1.29}, "In": {"Vzz_1e21_V_per_m2": -7.52, "asymmetry": 0.0, "Vzz_axis": "along c (towards a neighbouring V)", "isotope": "115In", "quadrupole_coupling_size_MHz": 140, "highest_NQR_line_MHz": 23.4}}}, "structure": {"cell": {"a": 3.295, "c": 6.407}, "sites": [["Ti", "2g", 0, 0, 0.2175], ["V", "1c", 0.5, 0.5, 0], ["In", "1d", 0.5, 0.5, 0.5]], "relaxed_in": "r²SCAN", "starting_structure": "a calculated one from the Open Quantum Materials Database"}, "ground_state": {"method": "r²SCAN", "program": "dft", "energy_above_hull_meV_per_atom": 0, "magnetic_order": "antiferromagnetic"}, "notes_on_the_results": {"notes": ["By Löwdin's projections, In's p orbital along the axis of Vzz holds 1.01 electrons, and the two across it 0.85 each on average. These counts move charge from anions to cations, so they compare only between sites with like neighbours, and to about 0.03 electron. In our tests an imbalance of under 0.2 electron followed the gradient poorly.", "At Ti and V, a coarser mesh of k-points may change the gradient by up to a quarter, or by 0.04 × 10²¹ V/m² where it is small."]}, "run_times": {"this_property": ["r²SCAN single point with electric field gradients, 2 runs (8 atoms, spin-polarised): 28 s (1,350 k-points) and 40 s (2,888 k-points) on 16 vCPUs (AMD EPYC).", "r²SCAN single point (8 atoms, 1,536 k-points, spin-polarised): 33 s on 16 vCPUs (AMD EPYC).", "Together these used 27 vCPU-minutes."]}}